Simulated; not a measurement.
{"formula": "La5Cu2Al", "space_group": "I4/mcm", "property": "a calculation that gave no result", "of": {"calculation": "magnetocrystalline anisotropy", "settings": {"functional": "r2SCAN", "self-consistent": false}}, "method": {"name": "magnetocrystalline anisotropy, for the crystal as relaxed in r²SCAN", "program": "dft"}, "caution": "The crystal's structure or ground state is in some doubt; see the notes after the results.", "structure": {"cell": {"a": 8.3, "c": 13.261}, "sites": [["La", "4c", 0, 0, 0], ["La", "16l", 0.1597, 0.6597, 0.1454], ["Cu", "8h", 0.3781, 0.8781, 0], ["Al", "4a", 0, 0, 0.25]], "relaxed_in": "r²SCAN", "starting_structure": "a calculated one from the Alexandria database"}, "ground_state": {"method": "r²SCAN", "program": "dft", "energy_above_hull_meV_per_atom": 41, "magnetic_order": "ferromagnetic", "kind_of_order_is_decided_in_this_method": false}, "notes_on_the_results": {"notes": ["The anisotropy is not settled, since the spins' response to spin–orbit coupling could not be solved.", "The remaining notes are on the crystal's structure and ground state.", "The magnetic order is undecided, since a rougher run with opposed spins, which are slight within the atomic spheres, ended near or below parallel spins and wasn't followed up. DFT often gives a metal weak moments that the real one lacks, so this one's may not be real."]}, "run_times": {"this_calculation": ["r²SCAN single point with force-theorem magnetic anisotropy, stopped by an error (16 atoms, 5×5×5 k-mesh, spin-polarised): 71 s on 16 vCPUs (AMD EPYC)."]}}